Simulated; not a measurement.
{"formula": "SrRu2Al2B", "space_group": "P4/mmm", "property": "orbital make-up of the electronic states", "method": {"name": "r²SCAN, with Löwdin's projections of the states", "program": "our DFT code", "known_error": "In our tests on 61 crystals, our DFT code and VASP agreed within 0.05 eV on a centre and 1 point on a share nine times in ten, but another choice of orbitals often changes a share by 10 to 60% of itself, and typically moves a centre by 0.1 eV, or by 0.3 for an early metal's d and 0.7 for a metal's p."}, "notes": ["Our DFT code projects the states on free atoms' orbitals, made orthogonal by Löwdin's method, and our own script averages over energy, so counts and shares are approximate.", "A shell's centre is the mean energy of the middle 80% of its filled states, over all its element's atoms, and its marks are the means around their 10% and 90% points. Its count includes its share of the bonds, so a formally empty shell has one too.", "Energies are from the Fermi level, and states are counted down to −12 eV, or −17 for Al 3p and B 2p. A shell may have gaps between its marks, so its centre is a mean and needn't be a level. Weight in a distant band can pull a mark far out, and the centre too.", "Densities of states are of both spins, and are converged to about 5%, except beside narrow peaks and in dips. Those at the Fermi level are averaged over about 0.1 eV, so beside a steep edge they take in its tail.", "The rest of the states lies in shells that aren't named, such as most elements' outer s, or in no orbital, as between the atoms. Most metals' empty p shells aren't projected on, so their neighbours' counts and shares take in part of that weight.", "The empty d shell of Sr is projected on for the shares, and not for the counts.", "The d shell of Sr is wide enough to take in part of the neighbours' states, so its weight at the Fermi level can be too high."], "values": {"filled_shells": {"Ru 4d": {"electrons_per_atom": 7.5, "centre_eV": -2.61, "lower_mark_eV": -5.2, "upper_mark_eV": -0.8}, "Al 3p": {"electrons_per_atom": 2.1, "centre_eV": -2.65, "lower_mark_eV": -6.0, "upper_mark_eV": -0.6}, "B 2p": {"electrons_per_atom": 2.3, "centre_eV": -3.54, "lower_mark_eV": -5.6, "upper_mark_eV": -1.5}}, "states_at_the_fermi_level_per_eV_per_atom": 0.37, "mean_states_per_eV_per_atom_in_ranges_from_the_fermi_level": {"−1.5 to 0 eV": 0.62, "−0.3 to 0 eV": 0.41, "0 to 0.3 eV": 0.37, "0 to 1.5 eV": 0.29}, "shares_at_the_fermi_level_percent": {"Ru 4d": 40, "Al 3p": 30, "Sr 4d": 16, "B 2p": 5, "the rest": 9}, "states_at_the_fermi_level_per_eV_per_atom_of_its_element": {"Sr 4d": 0.36, "Ru 4d": 0.45, "Al 3p": 0.33, "B 2p": 0.11}}, "structure": {"cell": {"a": 4.22, "c": 5.741}, "sites": [["Sr", "1a", 0, 0, 0], ["Ru", "2e", 0, 0.5, 0.5], ["Al", "2h", 0.5, 0.5, 0.2548], ["B", "1b", 0, 0, 0.5]], "relaxed_in": "r²SCAN", "starting_structure": "a calculated one from the Alexandria database"}, "ground_state": {"method": "r²SCAN", "program": "our DFT code", "energy_above_hull_meV_per_atom": 58, "magnetic_order": "none"}, "notes_on_the_results": {"notes": ["Within 1.5 eV of the Fermi level the density of states, per eV and atom and averaged over about 0.1 eV, is highest (1.00) at the lower end of that range. Within 1.5 eV of the Fermi level it is lowest (0.13) at +0.80 eV."]}, "run_times": {"this_property": ["Our DFT code, r²SCAN single point with density of states, 2 runs (6 atoms, 486 k-points, 3,072-point k-mesh for the density of states): 28 to 31 s each on 4 vCPUs (AMD EPYC).", "Of these, the runs added for the analysis of the shells (methods run: r²SCAN) used 1.9 vCPU-minutes.", "Of these, the runs added for the analysis of the Fermi level (methods run: r²SCAN) used 2.1 vCPU-minutes.", "A calculation may also rest on runs that weren't added for it."]}}